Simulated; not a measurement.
{"series": "the step X–H + H′₂ → X–H′ + HH′ (X is the site's own atom), at the dangling bonds in a stack of Si₃N₄ on the polar faces of GaN", "what_changes": "the site", "about": "These values are gathered from the members' own records, and the series may have further members that aren't given here. A pair of members is compared in the methods that have both. The methods disagree on it if two put it in opposite orders, each by more than any stated margin, and it's otherwise too close to tell if one is within that margin. Signs are counted likewise. A percentage is null where the mean size is within the margin. Agreement between methods doesn't show that they're right.", "quantities": [{"quantity": "the barrier from the start, in eV", "methods_and_checks": ["Plane-wave PAW DFT, with waves that fade out about a cutoff of 510 eV and end at 561, the one k-point (¼, ¼, ¼) and 0.01 eV of Gaussian smearing. A learned potential proposed each route, and r²SCAN and HSE06 each relaxed its ends and its elastic band, unless a member's note says otherwise. The other hybrids are single points on HSE06's path, and the other functionals on r²SCAN's. Each member has its own lowest route, so the partner atoms can differ, as well as what the series changes. A route has a start and an end. Each is this route's own local minimum, with the reactants or the products side by side, and their lowest form can lie well under it. Against 10 measured activation energies of H₂'s reaction with dangling bonds and of the H's loss, with zero-point terms, HSE06 was 0.35 eV off on average (16% of their size). That missed our marks, but beat predicting no change between like cases. The others' mean misses were: HISS 0.36 eV (17%), r²SCAN 0.39 eV (18%). At the Si and Ge of a channel, its barriers counted from H₂ in the gas were on average 0.33 eV too low (21%), and its energies to free an H atom 0.48 eV too high (18%). Some of the measured barriers count from H₂ dissolved in the oxide, which could move that first error by 0.1 eV (6%) either way. Those are all in Si, SiGe, SiC or SiO₂, and no other material's, passivant's or step's energy was checked."], "members": [{"member": "a dangling bond on Ga, backed by three N, at H159, 0.6 Å into the GaN from interface 1, the Ga face, (0001), of GaN under Si₃N₄", "HSE06": 1.13, "HISS": 1.15, "r²SCAN": 1.17, "r²SCAN+rVV10": 1.17, "RPBE": 1.16}, {"member": "a dangling bond on Ga, backed by three N, at H160, 0.6 Å into the GaN from interface 1, the Ga face, (0001), of GaN under Si₃N₄", "note": "In HSE06 and r²SCAN the end's H₂ is stretched, so it is bound to the site and not free. In r²SCAN the end lies under 0.03 eV below the top, and so is hardly a minimum.", "HSE06": 0.71, "HISS": 0.72, "r²SCAN": 0.7, "r²SCAN+rVV10": 0.72, "RPBE": 0.78}, {"member": "a dangling bond on N, backed by three Ga, at H162, 0.8 Å into the GaN from interface 2, the N face, (000-1), of GaN under Si₃N₄", "note": "In HSE06 and r²SCAN the program warned that an end may lie above its minimum, which would make the barrier from it too low. In HSE06 the path from the end has to climb at least 1.23 eV out of a well past the top, which is more than its barrier. So no rate is given that way. In HSE06 the path passes a well of at least 1.23 eV, so it is more than one step, and only one of its tops was climbed. In HSE06 the path dips at least 0.69 eV under its start on that side of the top, so the barrier from that dip is higher. In r²SCAN the path from the end has to climb at least 1.14 eV out of a well past the top, which is more than its barrier. So no rate is given that way. In r²SCAN the path passes a well of at least 1.14 eV, so it is more than one step, and only one of its tops was climbed. In r²SCAN the path dips at least 0.62 eV under its start on that side of the top, so the barrier from that dip is higher.", "HSE06": 0.86, "HISS": 1.06, "r²SCAN": 0.79, "r²SCAN+rVV10": 0.78, "RPBE": 0.6}, {"member": "a dangling bond on N, backed by three Ga, at H163, 0.9 Å into the GaN from interface 2, the N face, (000-1), of GaN under Si₃N₄", "note": "In HSE06 the path passes a well of at least 0.21 eV, so it is more than one step, and only one of its tops was climbed.", "HSE06": 2.15, "HISS": 2.31, "r²SCAN": 2.13, "r²SCAN+rVV10": 2.14, "RPBE": 2.1}, {"member": "a dangling bond on N, backed by three Ga, at H164, 0.8 Å into the GaN from interface 2, the N face, (000-1), of GaN under Si₃N₄", "note": "In HSE06 the path passes a well of at least 0.36 eV, so it is more than one step, and only one of its tops was climbed. In r²SCAN the path passes a well of at least 0.42 eV, so it is more than one step, and only one of its tops was climbed.", "HSE06": 1.91, "HISS": 2.2, "r²SCAN": 1.76, "r²SCAN+rVV10": 1.74, "RPBE": 1.47}, {"member": "a dangling bond on N, backed by two Si and one Ga, at H152, 1.1 Å into the amorphous Si₃N₄ from interface 1, the Ga face, (0001), of GaN under Si₃N₄", "HSE06": 2.94, "HISS": 3.1, "r²SCAN": 2.96, "r²SCAN+rVV10": 2.96, "RPBE": 2.89}, {"member": "a dangling bond on N, backed by two Si and one Ga, at H154, 1.3 Å into the amorphous Si₃N₄ from interface 1, the Ga face, (0001), of GaN under Si₃N₄", "note": "In HSE06 and r²SCAN the program warned that an end may lie above its minimum, which would make the barrier from it too low. In HSE06 the path passes a well of at least 0.98 eV, so it is more than one step, and only one of its tops was climbed. In HSE06 the path dips at least 0.94 eV under its end on that side of the top, so the barrier from that dip is higher. In r²SCAN the path passes a well of at least 0.63 eV, so it is more than one step, and only one of its tops was climbed. In r²SCAN the path dips at least 0.63 eV under its end on that side of the top, so the barrier from that dip is higher.", "HSE06": 1.23, "HISS": 1.28, "r²SCAN": 1.16, "r²SCAN+rVV10": 1.17, "RPBE": 1.24}, {"member": "a dangling bond on N, backed by two Si and one Ga, at H156, 1.5 Å into the amorphous Si₃N₄ from interface 1, the Ga face, (0001), of GaN under Si₃N₄", "HSE06": 1.47, "HISS": 1.59, "r²SCAN": 1.45, "r²SCAN+rVV10": 1.45, "RPBE": 1.41}, {"member": "a dangling bond on N, backed by two Si, at H176, 2.4 Å into the amorphous Si₃N₄ from interface 2, the N face, (000-1), of GaN under Si₃N₄", "note": "In HSE06 and r²SCAN the program warned that an end may lie above its minimum, which would make the barrier from it too low. In HSE06 the path passes a well of at least 1.15 eV, so it is more than one step, and only one of its tops was climbed. In HSE06 the path dips at least 0.42 eV under its start on that side of the top, so the barrier from that dip is higher. In r²SCAN the path passes a well of at least 1.00 eV, so it is more than one step, and only one of its tops was climbed. In r²SCAN the path dips at least 0.23 eV under its start on that side of the top, so the barrier from that dip is higher.", "HSE06": 1.1, "HISS": 1.22, "r²SCAN": 1.14, "r²SCAN+rVV10": 1.16, "RPBE": 1.11}, {"member": "a dangling bond on N, backed by two Si, at H186, 2.7 Å into the amorphous Si₃N₄ from interface 1, the Ga face, (0001), of GaN under Si₃N₄", "note": "In HSE06 the path passes a well of at least 0.27 eV, so it is more than one step, and only one of its tops was climbed. This is only the part of a route in which H294–H295 breaks, and its start is a well on that route. ", "HSE06": 1.3, "HISS": 1.42, "r²SCAN": 1.27, "r²SCAN+rVV10": 1.26, "RPBE": 1.23}, {"member": "a dangling bond on Si, backed by three N, at H166, 5.1 Å into the amorphous Si₃N₄ from interface 2, the N face, (000-1), of GaN under Si₃N₄"}, {"member": "a dangling bond on Si, backed by three N, at H168, 1.0 Å into the amorphous Si₃N₄ from interface 2, the N face, (000-1), of GaN under Si₃N₄", "HSE06": 1.82, "HISS": 2.03, "r²SCAN": 1.76, "r²SCAN+rVV10": 1.74, "RPBE": 1.64}]}, {"quantity": "the reverse barrier, in eV", "methods_and_checks": ["Plane-wave PAW DFT, with waves that fade out about a cutoff of 510 eV and end at 561, the one k-point (¼, ¼, ¼) and 0.01 eV of Gaussian smearing. A learned potential proposed each route, and r²SCAN and HSE06 each relaxed its ends and its elastic band, unless a member's note says otherwise. The other hybrids are single points on HSE06's path, and the other functionals on r²SCAN's. Each member has its own lowest route, so the partner atoms can differ, as well as what the series changes. A route has a start and an end. Each is this route's own local minimum, with the reactants or the products side by side, and their lowest form can lie well under it. Against 10 measured activation energies of H₂'s reaction with dangling bonds and of the H's loss, with zero-point terms, HSE06 was 0.35 eV off on average (16% of their size). That missed our marks, but beat predicting no change between like cases. The others' mean misses were: HISS 0.36 eV (17%), r²SCAN 0.39 eV (18%). At the Si and Ge of a channel, its barriers counted from H₂ in the gas were on average 0.33 eV too low (21%), and its energies to free an H atom 0.48 eV too high (18%). Some of the measured barriers count from H₂ dissolved in the oxide, which could move that first error by 0.1 eV (6%) either way. Those are all in Si, SiGe, SiC or SiO₂, and no other material's, passivant's or step's energy was checked."], "members": [{"member": "a dangling bond on Ga, backed by three N, at H159, 0.6 Å into the GaN from interface 1, the Ga face, (0001), of GaN under Si₃N₄", "HSE06": 1.13, "HISS": 1.15, "r²SCAN": 1.17, "r²SCAN+rVV10": 1.17, "RPBE": 1.16}, {"member": "a dangling bond on Ga, backed by three N, at H160, 0.6 Å into the GaN from interface 1, the Ga face, (0001), of GaN under Si₃N₄", "note": "In HSE06 and r²SCAN the end's H₂ is stretched, so it is bound to the site and not free. In r²SCAN the end lies under 0.03 eV below the top, and so is hardly a minimum.", "HSE06": 0.05, "HISS": 0.1, "r²SCAN": 0.0, "r²SCAN+rVV10": 0.0, "RPBE": 0.0}, {"member": "a dangling bond on N, backed by three Ga, at H162, 0.8 Å into the GaN from interface 2, the N face, (000-1), of GaN under Si₃N₄", "note": "In HSE06 and r²SCAN the program warned that an end may lie above its minimum, which would make the barrier from it too low. In HSE06 the path from the end has to climb at least 1.23 eV out of a well past the top, which is more than its barrier. So no rate is given that way. In HSE06 the path passes a well of at least 1.23 eV, so it is more than one step, and only one of its tops was climbed. In HSE06 the path dips at least 0.69 eV under its start on that side of the top, so the barrier from that dip is higher. In r²SCAN the path from the end has to climb at least 1.14 eV out of a well past the top, which is more than its barrier. So no rate is given that way. In r²SCAN the path passes a well of at least 1.14 eV, so it is more than one step, and only one of its tops was climbed. In r²SCAN the path dips at least 0.62 eV under its start on that side of the top, so the barrier from that dip is higher.", "HSE06": 0.86, "HISS": 1.06, "r²SCAN": 0.79, "r²SCAN+rVV10": 0.78, "RPBE": 0.6}, {"member": "a dangling bond on N, backed by three Ga, at H163, 0.9 Å into the GaN from interface 2, the N face, (000-1), of GaN under Si₃N₄", "note": "In HSE06 the path passes a well of at least 0.21 eV, so it is more than one step, and only one of its tops was climbed.", "HSE06": 1.47, "HISS": 1.64, "r²SCAN": 1.42, "r²SCAN+rVV10": 1.42, "RPBE": 1.38}, {"member": "a dangling bond on N, backed by three Ga, at H164, 0.8 Å into the GaN from interface 2, the N face, (000-1), of GaN under Si₃N₄", "note": "In HSE06 the path passes a well of at least 0.36 eV, so it is more than one step, and only one of its tops was climbed. In r²SCAN the path passes a well of at least 0.42 eV, so it is more than one step, and only one of its tops was climbed.", "HSE06": 1.91, "HISS": 2.2, "r²SCAN": 1.76, "r²SCAN+rVV10": 1.74, "RPBE": 1.47}, {"member": "a dangling bond on N, backed by two Si and one Ga, at H152, 1.1 Å into the amorphous Si₃N₄ from interface 1, the Ga face, (0001), of GaN under Si₃N₄", "HSE06": 2.94, "HISS": 3.1, "r²SCAN": 2.96, "r²SCAN+rVV10": 2.96, "RPBE": 2.89}, {"member": "a dangling bond on N, backed by two Si and one Ga, at H154, 1.3 Å into the amorphous Si₃N₄ from interface 1, the Ga face, (0001), of GaN under Si₃N₄", "note": "In HSE06 and r²SCAN the program warned that an end may lie above its minimum, which would make the barrier from it too low. In HSE06 the path passes a well of at least 0.98 eV, so it is more than one step, and only one of its tops was climbed. In HSE06 the path dips at least 0.94 eV under its end on that side of the top, so the barrier from that dip is higher. In r²SCAN the path passes a well of at least 0.63 eV, so it is more than one step, and only one of its tops was climbed. In r²SCAN the path dips at least 0.63 eV under its end on that side of the top, so the barrier from that dip is higher.", "HSE06": 1.23, "HISS": 1.28, "r²SCAN": 1.16, "r²SCAN+rVV10": 1.17, "RPBE": 1.23}, {"member": "a dangling bond on N, backed by two Si and one Ga, at H156, 1.5 Å into the amorphous Si₃N₄ from interface 1, the Ga face, (0001), of GaN under Si₃N₄", "HSE06": 1.47, "HISS": 1.59, "r²SCAN": 1.45, "r²SCAN+rVV10": 1.45, "RPBE": 1.41}, {"member": "a dangling bond on N, backed by two Si, at H176, 2.4 Å into the amorphous Si₃N₄ from interface 2, the N face, (000-1), of GaN under Si₃N₄", "note": "In HSE06 and r²SCAN the program warned that an end may lie above its minimum, which would make the barrier from it too low. In HSE06 the path passes a well of at least 1.15 eV, so it is more than one step, and only one of its tops was climbed. In HSE06 the path dips at least 0.42 eV under its start on that side of the top, so the barrier from that dip is higher. In r²SCAN the path passes a well of at least 1.00 eV, so it is more than one step, and only one of its tops was climbed. In r²SCAN the path dips at least 0.23 eV under its start on that side of the top, so the barrier from that dip is higher.", "HSE06": 1.1, "HISS": 1.22, "r²SCAN": 1.14, "r²SCAN+rVV10": 1.16, "RPBE": 1.1}, {"member": "a dangling bond on N, backed by two Si, at H186, 2.7 Å into the amorphous Si₃N₄ from interface 1, the Ga face, (0001), of GaN under Si₃N₄", "note": "In HSE06 the path passes a well of at least 0.27 eV, so it is more than one step, and only one of its tops was climbed. This is only the part of a route in which H294–H295 breaks, and its start is a well on that route. ", "HSE06": 1.3, "HISS": 1.42, "r²SCAN": 1.27, "r²SCAN+rVV10": 1.26, "RPBE": 1.23}, {"member": "a dangling bond on Si, backed by three N, at H166, 5.1 Å into the amorphous Si₃N₄ from interface 2, the N face, (000-1), of GaN under Si₃N₄"}, {"member": "a dangling bond on Si, backed by three N, at H168, 1.0 Å into the amorphous Si₃N₄ from interface 2, the N face, (000-1), of GaN under Si₃N₄", "HSE06": 2.49, "r²SCAN": 2.47, "r²SCAN+rVV10": 2.47, "RPBE": 2.36}]}, {"quantity": "the reaction energy, in eV", "methods_and_checks": ["Plane-wave PAW DFT, with waves that fade out about a cutoff of 510 eV and end at 561, the one k-point (¼, ¼, ¼) and 0.01 eV of Gaussian smearing. A learned potential proposed each route, and r²SCAN and HSE06 each relaxed its ends and its elastic band, unless a member's note says otherwise. The other hybrids are single points on HSE06's path, and the other functionals on r²SCAN's. Each member has its own lowest route, so the partner atoms can differ, as well as what the series changes. A route has a start and an end. Each is this route's own local minimum, with the reactants or the products side by side, and their lowest form can lie well under it. Against 10 measured activation energies of H₂'s reaction with dangling bonds and of the H's loss, with zero-point terms, HSE06 was 0.35 eV off on average (16% of their size). That missed our marks, but beat predicting no change between like cases. The others' mean misses were: HISS 0.36 eV (17%), r²SCAN 0.39 eV (18%). At the Si and Ge of a channel, its barriers counted from H₂ in the gas were on average 0.33 eV too low (21%), and its energies to free an H atom 0.48 eV too high (18%). Some of the measured barriers count from H₂ dissolved in the oxide, which could move that first error by 0.1 eV (6%) either way. Those are all in Si, SiGe, SiC or SiO₂, and no other material's, passivant's or step's energy was checked."], "members": [{"member": "a dangling bond on Ga, backed by three N, at H159, 0.6 Å into the GaN from interface 1, the Ga face, (0001), of GaN under Si₃N₄", "HSE06": 0.0, "HISS": 0.0, "r²SCAN": 0.0, "r²SCAN+rVV10": 0.0, "RPBE": 0.0}, {"member": "a dangling bond on Ga, backed by three N, at H160, 0.6 Å into the GaN from interface 1, the Ga face, (0001), of GaN under Si₃N₄", "note": "In HSE06 and r²SCAN the end's H₂ is stretched, so it is bound to the site and not free. In r²SCAN the end lies under 0.03 eV below the top, and so is hardly a minimum.", "HSE06": 0.66, "HISS": 0.62, "r²SCAN": 0.7, "r²SCAN+rVV10": 0.72, "RPBE": 0.78}, {"member": "a dangling bond on N, backed by three Ga, at H162, 0.8 Å into the GaN from interface 2, the N face, (000-1), of GaN under Si₃N₄", "note": "In HSE06 and r²SCAN the program warned that an end may lie above its minimum, which would make the barrier from it too low. In HSE06 the path from the end has to climb at least 1.23 eV out of a well past the top, which is more than its barrier. So no rate is given that way. In HSE06 the path passes a well of at least 1.23 eV, so it is more than one step, and only one of its tops was climbed. In HSE06 the path dips at least 0.69 eV under its start on that side of the top, so the barrier from that dip is higher. In r²SCAN the path from the end has to climb at least 1.14 eV out of a well past the top, which is more than its barrier. So no rate is given that way. In r²SCAN the path passes a well of at least 1.14 eV, so it is more than one step, and only one of its tops was climbed. In r²SCAN the path dips at least 0.62 eV under its start on that side of the top, so the barrier from that dip is higher.", "HSE06": 0.0, "HISS": 0.0, "r²SCAN": 0.0, "r²SCAN+rVV10": 0.0, "RPBE": 0.0}, {"member": "a dangling bond on N, backed by three Ga, at H163, 0.9 Å into the GaN from interface 2, the N face, (000-1), of GaN under Si₃N₄", "note": "In HSE06 the path passes a well of at least 0.21 eV, so it is more than one step, and only one of its tops was climbed.", "HSE06": 0.68, "HISS": 0.67, "r²SCAN": 0.71, "r²SCAN+rVV10": 0.72, "RPBE": 0.72}, {"member": "a dangling bond on N, backed by three Ga, at H164, 0.8 Å into the GaN from interface 2, the N face, (000-1), of GaN under Si₃N₄", "note": "In HSE06 the path passes a well of at least 0.36 eV, so it is more than one step, and only one of its tops was climbed. In r²SCAN the path passes a well of at least 0.42 eV, so it is more than one step, and only one of its tops was climbed.", "HSE06": 0.0, "HISS": 0.0, "r²SCAN": 0.0, "r²SCAN+rVV10": 0.0, "RPBE": 0.0}, {"member": "a dangling bond on N, backed by two Si and one Ga, at H152, 1.1 Å into the amorphous Si₃N₄ from interface 1, the Ga face, (0001), of GaN under Si₃N₄", "HSE06": 0.0, "HISS": 0.0, "r²SCAN": 0.0, "r²SCAN+rVV10": 0.0, "RPBE": 0.0}, {"member": "a dangling bond on N, backed by two Si and one Ga, at H154, 1.3 Å into the amorphous Si₃N₄ from interface 1, the Ga face, (0001), of GaN under Si₃N₄", "note": "In HSE06 and r²SCAN the program warned that an end may lie above its minimum, which would make the barrier from it too low. In HSE06 the path passes a well of at least 0.98 eV, so it is more than one step, and only one of its tops was climbed. In HSE06 the path dips at least 0.94 eV under its end on that side of the top, so the barrier from that dip is higher. In r²SCAN the path passes a well of at least 0.63 eV, so it is more than one step, and only one of its tops was climbed. In r²SCAN the path dips at least 0.63 eV under its end on that side of the top, so the barrier from that dip is higher.", "HSE06": 0.0, "HISS": 0.0, "r²SCAN": 0.0, "r²SCAN+rVV10": 0.0, "RPBE": 0.0}, {"member": "a dangling bond on N, backed by two Si and one Ga, at H156, 1.5 Å into the amorphous Si₃N₄ from interface 1, the Ga face, (0001), of GaN under Si₃N₄", "HSE06": 0.0, "HISS": 0.0, "r²SCAN": 0.0, "r²SCAN+rVV10": 0.0, "RPBE": 0.0}, {"member": "a dangling bond on N, backed by two Si, at H176, 2.4 Å into the amorphous Si₃N₄ from interface 2, the N face, (000-1), of GaN under Si₃N₄", "note": "In HSE06 and r²SCAN the program warned that an end may lie above its minimum, which would make the barrier from it too low. In HSE06 the path passes a well of at least 1.15 eV, so it is more than one step, and only one of its tops was climbed. In HSE06 the path dips at least 0.42 eV under its start on that side of the top, so the barrier from that dip is higher. In r²SCAN the path passes a well of at least 1.00 eV, so it is more than one step, and only one of its tops was climbed. In r²SCAN the path dips at least 0.23 eV under its start on that side of the top, so the barrier from that dip is higher.", "HSE06": 0.0, "HISS": 0.0, "r²SCAN": 0.0, "r²SCAN+rVV10": 0.0, "RPBE": 0.0}, {"member": "a dangling bond on N, backed by two Si, at H180, 4.8 Å into the amorphous Si₃N₄ from interface 2, the N face, (000-1), of GaN under Si₃N₄", "note": "In HSE06 the path passes a well of at least 0.73 eV, so it is more than one step, and only one of its tops was climbed. In r²SCAN the path passes a well of at least 0.70 eV, so it is more than one step, and only one of its tops was climbed.", "HSE06": 0.0, "HISS": 0.0, "r²SCAN": 0.0, "r²SCAN+rVV10": 0.0, "RPBE": 0.0}, {"member": "a dangling bond on N, backed by two Si, at H186, 2.7 Å into the amorphous Si₃N₄ from interface 1, the Ga face, (0001), of GaN under Si₃N₄", "note": "In HSE06 the path passes a well of at least 0.27 eV, so it is more than one step, and only one of its tops was climbed. This is only the part of a route in which H294–H295 breaks, and its start is a well on that route. ", "HSE06": 0.0, "HISS": 0.0, "r²SCAN": 0.0, "r²SCAN+rVV10": 0.0, "RPBE": 0.0}, {"member": "a dangling bond on Si, backed by three N, at H166, 5.1 Å into the amorphous Si₃N₄ from interface 2, the N face, (000-1), of GaN under Si₃N₄", "HSE06": 0.0, "HISS": 0.0, "r²SCAN": 0.0, "r²SCAN+rVV10": 0.0, "RPBE": 0.0}, {"member": "a dangling bond on Si, backed by three N, at H168, 1.0 Å into the amorphous Si₃N₄ from interface 2, the N face, (000-1), of GaN under Si₃N₄", "HSE06": -0.68, "HISS": -0.67, "r²SCAN": -0.71, "r²SCAN+rVV10": -0.72, "RPBE": -0.72}], "agreement": {"margin": 0.05, "all methods": {"on_each_member's_sign": {"agree": 3, "disagree": 0, "too_close_to_tell": 10}, "on_each_pair's_order": {"agree": 32, "disagree": 0, "too_close_to_tell": 46}}, "HISS against HSE06": {"on_each_member's_sign": {"agree": 3, "disagree": 0, "too_close_to_tell": 10}, "on_each_pair's_order": {"agree": 32, "disagree": 0, "too_close_to_tell": 46}, "mean_difference": -0.00308, "mean_absolute_difference_as_percent_of_the_mean_size": 3.0, "mean_absolute_difference_in_changes_between_members_as_percent_of_their_mean_size": 3.1}, "r²SCAN against HSE06": {"on_each_member's_sign": {"agree": 3, "disagree": 0, "too_close_to_tell": 10}, "on_each_pair's_order": {"agree": 32, "disagree": 0, "too_close_to_tell": 46}, "mean_difference": 0.00308, "mean_absolute_difference_as_percent_of_the_mean_size": 5.0, "mean_absolute_difference_in_changes_between_members_as_percent_of_their_mean_size": 5.0}, "r²SCAN+rVV10 against HSE06": {"on_each_member's_sign": {"agree": 3, "disagree": 0, "too_close_to_tell": 10}, "on_each_pair's_order": {"agree": 32, "disagree": 0, "too_close_to_tell": 46}, "mean_difference": 0.00462, "mean_absolute_difference_as_percent_of_the_mean_size": 6.9, "mean_absolute_difference_in_changes_between_members_as_percent_of_their_mean_size": 7.0}, "RPBE against HSE06": {"on_each_member's_sign": {"agree": 3, "disagree": 0, "too_close_to_tell": 10}, "on_each_pair's_order": {"agree": 32, "disagree": 0, "too_close_to_tell": 46}, "mean_difference": 0.00923, "mean_absolute_difference_as_percent_of_the_mean_size": 9.9, "mean_absolute_difference_in_changes_between_members_as_percent_of_their_mean_size": 10.1}}}, {"quantity": "the top's height over the separated reactants, with the site neutral, any molecule in the gas and any carrier at the band edge of GaN, in eV", "methods_and_checks": ["Plane-wave PAW DFT, with waves that fade out about a cutoff of 510 eV and end at 561, the one k-point (¼, ¼, ¼) and 0.01 eV of Gaussian smearing. A learned potential proposed each route, and r²SCAN and HSE06 each relaxed its ends and its elastic band, unless a member's note says otherwise. The other hybrids are single points on HSE06's path, and the other functionals on r²SCAN's. Each member has its own lowest route, so the partner atoms can differ, as well as what the series changes. A route has a start and an end. Each is this route's own local minimum, with the reactants or the products side by side, and their lowest form can lie well under it. Against 10 measured activation energies of H₂'s reaction with dangling bonds and of the H's loss, with zero-point terms, HSE06 was 0.35 eV off on average (16% of their size). That missed our marks, but beat predicting no change between like cases. The others' mean misses were: HISS 0.36 eV (17%), r²SCAN 0.39 eV (18%). At the Si and Ge of a channel, its barriers counted from H₂ in the gas were on average 0.33 eV too low (21%), and its energies to free an H atom 0.48 eV too high (18%). Some of the measured barriers count from H₂ dissolved in the oxide, which could move that first error by 0.1 eV (6%) either way. Those are all in Si, SiGe, SiC or SiO₂, and no other material's, passivant's or step's energy was checked."], "members": [{"member": "a dangling bond on Ga, backed by three N, at H159, 0.6 Å into the GaN from interface 1, the Ga face, (0001), of GaN under Si₃N₄", "HSE06": 2.0, "HISS": 1.98, "r²SCAN": 1.99, "r²SCAN+rVV10": 1.88, "RPBE": 2.39}, {"member": "a dangling bond on Ga, backed by three N, at H160, 0.6 Å into the GaN from interface 1, the Ga face, (0001), of GaN under Si₃N₄", "note": "In HSE06 and r²SCAN the end's H₂ is stretched, so it is bound to the site and not free. In r²SCAN the end lies under 0.03 eV below the top, and so is hardly a minimum.", "HSE06": 1.6, "HISS": 1.63, "r²SCAN": 1.53, "r²SCAN+rVV10": 1.43, "RPBE": 1.95}, {"member": "a dangling bond on N, backed by three Ga, at H162, 0.8 Å into the GaN from interface 2, the N face, (000-1), of GaN under Si₃N₄", "note": "In HSE06 and r²SCAN the program warned that an end may lie above its minimum, which would make the barrier from it too low. In HSE06 the path from the end has to climb at least 1.23 eV out of a well past the top, which is more than its barrier. So no rate is given that way. In HSE06 the path passes a well of at least 1.23 eV, so it is more than one step, and only one of its tops was climbed. In HSE06 the path dips at least 0.69 eV under its start on that side of the top, so the barrier from that dip is higher. In r²SCAN the path from the end has to climb at least 1.14 eV out of a well past the top, which is more than its barrier. So no rate is given that way. In r²SCAN the path passes a well of at least 1.14 eV, so it is more than one step, and only one of its tops was climbed. In r²SCAN the path dips at least 0.62 eV under its start on that side of the top, so the barrier from that dip is higher.", "HSE06": 1.29, "HISS": 1.4, "r²SCAN": 1.17, "r²SCAN+rVV10": 1.03, "RPBE": 1.43}, {"member": "a dangling bond on N, backed by three Ga, at H163, 0.9 Å into the GaN from interface 2, the N face, (000-1), of GaN under Si₃N₄", "note": "In HSE06 the path passes a well of at least 0.21 eV, so it is more than one step, and only one of its tops was climbed.", "HSE06": 2.35, "HISS": 2.45, "r²SCAN": 2.26, "r²SCAN+rVV10": 2.15, "RPBE": 2.61}, {"member": "a dangling bond on N, backed by three Ga, at H164, 0.8 Å into the GaN from interface 2, the N face, (000-1), of GaN under Si₃N₄", "note": "In HSE06 the path passes a well of at least 0.36 eV, so it is more than one step, and only one of its tops was climbed. In r²SCAN the path passes a well of at least 0.42 eV, so it is more than one step, and only one of its tops was climbed.", "HSE06": 2.12, "HISS": 2.34, "r²SCAN": 1.89, "r²SCAN+rVV10": 1.74, "RPBE": 1.99}, {"member": "a dangling bond on N, backed by two Si and one Ga, at H152, 1.1 Å into the amorphous Si₃N₄ from interface 1, the Ga face, (0001), of GaN under Si₃N₄", "HSE06": 3.84, "HISS": 4.01, "r²SCAN": 3.78, "r²SCAN+rVV10": 3.66, "RPBE": 4.06}, {"member": "a dangling bond on N, backed by two Si and one Ga, at H154, 1.3 Å into the amorphous Si₃N₄ from interface 1, the Ga face, (0001), of GaN under Si₃N₄", "note": "In HSE06 and r²SCAN the program warned that an end may lie above its minimum, which would make the barrier from it too low. In HSE06 the path passes a well of at least 0.98 eV, so it is more than one step, and only one of its tops was climbed. In HSE06 the path dips at least 0.94 eV under its end on that side of the top, so the barrier from that dip is higher. In r²SCAN the path passes a well of at least 0.63 eV, so it is more than one step, and only one of its tops was climbed. In r²SCAN the path dips at least 0.63 eV under its end on that side of the top, so the barrier from that dip is higher.", "HSE06": 2.47, "HISS": 2.55, "r²SCAN": 2.36, "r²SCAN+rVV10": 2.25, "RPBE": 2.76}, {"member": "a dangling bond on N, backed by two Si and one Ga, at H156, 1.5 Å into the amorphous Si₃N₄ from interface 1, the Ga face, (0001), of GaN under Si₃N₄", "HSE06": 2.34, "HISS": 2.42, "r²SCAN": 2.27, "r²SCAN+rVV10": 2.15, "RPBE": 2.64}, {"member": "a dangling bond on N, backed by two Si, at H176, 2.4 Å into the amorphous Si₃N₄ from interface 2, the N face, (000-1), of GaN under Si₃N₄", "note": "In HSE06 and r²SCAN the program warned that an end may lie above its minimum, which would make the barrier from it too low. In HSE06 the path passes a well of at least 1.15 eV, so it is more than one step, and only one of its tops was climbed. In HSE06 the path dips at least 0.42 eV under its start on that side of the top, so the barrier from that dip is higher. In r²SCAN the path passes a well of at least 1.00 eV, so it is more than one step, and only one of its tops was climbed. In r²SCAN the path dips at least 0.23 eV under its start on that side of the top, so the barrier from that dip is higher.", "HSE06": 1.53, "HISS": 1.56, "r²SCAN": 1.51, "r²SCAN+rVV10": 1.41, "RPBE": 1.93}, {"member": "a dangling bond on N, backed by two Si, at H186, 2.7 Å into the amorphous Si₃N₄ from interface 1, the Ga face, (0001), of GaN under Si₃N₄", "note": "In HSE06 the path passes a well of at least 0.27 eV, so it is more than one step, and only one of its tops was climbed. This is only the part of a route in which H294–H295 breaks, and its start is a well on that route. ", "HSE06": 2.19, "HISS": 2.33, "r²SCAN": 2.09, "r²SCAN+rVV10": 1.96, "RPBE": 2.4}, {"member": "a dangling bond on Si, backed by three N, at H166, 5.1 Å into the amorphous Si₃N₄ from interface 2, the N face, (000-1), of GaN under Si₃N₄"}, {"member": "a dangling bond on Si, backed by three N, at H168, 1.0 Å into the amorphous Si₃N₄ from interface 2, the N face, (000-1), of GaN under Si₃N₄", "HISS": 2.84, "r²SCAN": 2.6, "r²SCAN+rVV10": 2.47, "RPBE": 2.87}]}]}